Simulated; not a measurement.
{"formula": "Cs2B6H6", "space_group": "Fm-3m", "property": "relaxed structure and formation energy", "method": {"name": "r²SCAN", "program": "dft", "known_error": "On compounds other than oxides and halides in our tests, it missed measured formation enthalpies by 0.06 eV per atom and volumes by 1.6% on average. Its competing phases and elements may have used one too. Put on one zero, their energies agreed within 0.13 meV per atom in nine of ten, but about one magnetic run in fifty ended in another state."}, "notes": ["A learned potential took the relaxation's first steps, and DFT finished it. No distortion of lower symmetry was looked for, except any that an order of spins or orbitals brings, so the crystal may be unstable against one.", "The hull is built from a list of measured and predicted phases of these elements, in the same method. Most of those were relaxed by a learned potential and then loosely by DFT, which in a few left the potential's cell as it was.", "The formation energy leaves out zero-point energy, which matters with so much hydrogen.", "The formation energy is relative to bcc Cs, α-rhombohedral B and H₂ molecules.", "Our list of phases has no other structure of this formula, so none was compared.", "The gap in r²SCAN is typically 20 to 30% too narrow, by our tests."], "values": {"formation_energy_eV_per_atom": -0.369, "energy_above_hull_meV_per_atom": 28, "cohesive_energy_eV_per_atom": 4.12, "band_gap_eV": 4.57, "gap_is_direct": false, "least_direct_gap_eV": 4.7, "density_g_per_cm3": 2.55, "volume_Å3_per_atom": 15.68, "magnetic_order": "none", "dimensions_of_bonding": 3, "is_polar": false, "nearest_neighbours_Å": {"B–H": 1.2, "Cs–H": 3.39}, "neighbours": {"Cs": "12 H at 3.39 Å [CsH₁₂ cuboctahedron]", "B": "1 H at 1.20 Å and 4 B at 1.72 Å", "H": "1 B at 1.20 Å and 4 Cs at 3.39 Å"}, "shortest_distances_of_other_pairs_Å": {"Cs–B": 3.58}, "lowest_mixture_of_other_formulas": [{"formula": "Cs2B12H12", "space_group": "Fm-3", "share_of_atoms": 0.929, "formation_energy_eV_per_atom": -0.427, "structure_is_from": "the Materials Project"}, {"formula": "Cs", "share_of_atoms": 0.071}], "energy_above_that_mixture_meV_per_atom": 28}, "measured": ["Measured at an unlisted temperature: a = 9.564 Å (Zhurnal Neorganicheskoi Khimii 32, 3112, 1987; COD 1540351). The relaxed volume is 0.3% larger. In the measured cell, the relaxed fractional coordinates put every atom within 0.10 Å of its measured place.", "Measured: volume 15.62 Å³/atom (diffraction)."], "structure": {"cell": {"a": 9.575}, "sites": [["Cs", "8c", 0.25, 0.25, 0.25], ["B", "24e", 0.1273, 0, 0], ["H", "24e", 0.2531, 0, 0]], "relaxed_in": "r²SCAN", "before_relaxation": {"source": "a measured one from the Crystallography Open Database", "space_group": "Fm-3m", "cell": {"a": 9.564}, "sites": [["Cs", "8c", 0.25, 0.25, 0.25], ["B", "24e", 0.1274, 0, 0], ["H", "24e", 0.2435, 0, 0]]}}, "notes_on_the_results": {"notes": ["The relaxed crystal is itself among the listed phases, one from the Materials Project, and the Materials Project or the COD lists a sample in its space group.", "No moments survive from a start with parallel spins.", "The band gap is indirect, from Γ to X. The least direct gap lies at X."]}, "run_times": {"relaxation_and_ground_state": ["r²SCAN single point, 2 runs (14 atoms): 7 s (6×6×6 k-mesh) and 8 s (4×4×4 k-mesh, spin-polarised) on 4 vCPUs (AMD EPYC).", "r²SCAN relaxation (14 atoms, 4×4×4 k-mesh, 6 steps): 7 s on 4 vCPUs (AMD EPYC).", "r²SCAN single point with band energies, 2 runs (14 atoms, 4×4×4 k-mesh): 6 s (bands at 5 k-points) and 9 s (bands at 20 k-points) on 4 vCPUs (AMD EPYC).", "Together these used 2.5 vCPU-minutes."]}}